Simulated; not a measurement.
{"formula": "Pd8SnBi2", "space_group": "C2/m", "property": "Bader charges", "method": {"name": "r²SCAN, with Bader's analysis of the density", "program": "our DFT code", "known_error": "In our tests on over 100 crystals, our DFT code's and VASP's mean charges of an element differed by 0.01 e in the median, and by about 0.3 e at most, in perchlorates, where our DFT code's match a calculation with all the electrons."}, "notes": ["A Bader charge is not an oxidation state: in a salt it's usually smaller, and in an alloy it also counts how the atoms share the space.", "Our own script averages the atoms' charges, and gives any maximum of the density on a bond between two like atoms of a non-metal or metalloid to those atoms.", "Electrons between the atoms, as in an electride, count as an atom's unless the density has a maximum there.", "The values leave out spin–orbit coupling."], "values": {"mean_charges_e": {"Pd": -0.25, "Sn": 0.84, "Bi": 0.56}, "mean_basin_volumes_Å3": {"Pd": 16.9, "Sn": 15.9, "Bi": 20.1}}, "structure": {"cell": {"a": 15.134, "b": 4.183, "c": 6.35, "beta": 107.7}, "sites": [["Pd", "4i", 0.0826, 0, 0.446], ["Pd", "4i", 0.1708, 0, 0.9236], ["Pd", "4i", 0.3531, 0, 0.7996], ["Pd", "4i", 0.4663, 0, 0.2524], ["Sn", "2a", 0, 0, 0], ["Bi", "4i", 0.299, 0, 0.338]], "relaxed_in": "r²SCAN", "starting_structure": "a calculated one from the Alexandria database"}, "ground_state": {"method": "r²SCAN", "program": "our DFT code", "energy_above_hull_meV_per_atom": 30, "magnetic_order": "none"}, "run_times": {"this_property": ["Our DFT code, r²SCAN single point with Bader charges (11 atoms, 450 k-points): 19 s on 16 vCPUs (AMD EPYC)."]}}